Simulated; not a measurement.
{"formula": "FrCdP", "space_group": "P4/nmm", "property": "spin–orbit splittings at the band edges", "method": {"name": "r²SCAN with spin–orbit coupling", "program": "dft", "known_error": "In our tests on 11 semiconductors with no atom heavier than tellurium, r²SCAN's split-off energies were typically 5% under the measured ones (in Carrier and Wei, arXiv:cond-mat/0403409), while its gaps are usually too narrow, and its spin splittings have had only one test against measurement (Sakano et al., arXiv:1205.3005)."}, "notes": ["The bands, and so the gap, were made self-consistent with spin–orbit coupling, with no atom moved.", "The crystal has an inversion, which with time reversal keeps every level twofold, so no band's spins are split.", "The remaining notes are on the crystal's structure and ground state.", "Nearly all the compounds of Fr from which the hull is built are copies of like elements' compounds, so a missing competing phase is likelier than usual."], "caution": "The crystal's structure or ground state is in some doubt; see the notes after the results.", "values": {"r²SCAN_gap_without_the_coupling_eV": 0.77, "r²SCAN_gap_with_the_coupling_eV": 0.73, "valence_top_at": "Z", "conduction_bottom_at": "Γ", "valence_spin_splitting_meV": 0, "valence_spin_splitting_coefficient_α_eV_Å": 0, "conduction_spin_splitting_meV": 0, "conduction_spin_splitting_coefficient_α_eV_Å": 0}, "structure": {"origin_choice": 2, "cell": {"a": 4.531, "c": 8.896}, "sites": [["Fr", "2c", 0.25, 0.25, 0.3511], ["Cd", "2a", 0.75, 0.25, 0], ["P", "2c", 0.25, 0.25, 0.8298]], "relaxed_in": "r²SCAN+rVV10", "starting_structure": "a guess, made by putting other elements into another crystal's structure, with its cell estimated from like compounds, by learned potentials and a fit to DFT's volumes"}, "ground_state": {"method": "r²SCAN+rVV10", "program": "dft", "energy_above_hull_meV_per_atom": 0, "magnetic_order": "none"}, "notes_on_the_results": {"notes": ["Without the coupling, neither edge is a threefold level that lies clear of the other bands, so no split-off energy is given.", "The remaining notes are on the crystal's structure and ground state.", "At its size, the gap in r²SCAN+rVV10 is typically 20 to 40% too narrow, by our tests, and can be under half the real one."]}, "run_times": {"this_property": ["r²SCAN single point, 2 runs (6 atoms): 5 s (192 k-points) and 7 s (75 k-points) on 4 vCPUs.", "r²SCAN single point with band energies, 6 runs (6 atoms, 128 k-points): from 5 s (bands at 6 k-points) to 23 s (bands at 73 k-points) on 4 vCPUs, summing to 70 s.", "r²SCAN+SOC single point with band energies (6 atoms, 72 k-points, with a search for the band edges over many further k-points): 55 s on 16 vCPUs (Intel Xeon).", "Together these used 20 vCPU-minutes."]}}